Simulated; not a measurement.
{"material": "amorphous SiO₂/largely crystalline HfO₂ with an oxide layer of 75% Y and 25% Ga", "family": "dipole layers between amorphous silica and largely crystalline hafnia", "design": {"dopant": "Ga", "codopant": "Y", "share": 75}, "added_cations_1e14_per_cm2": {"Ga": 1.81, "Y": 5.44}, "method": "Learned potentials made this structure. NEP89 quenched the two films, and PET-MAD relaxed them, and then, with every mass set to 25 u, melted the middle of the stack at 5000 K, held it at 3200 K for 4.5 ps, cooled it to 1400 K in 9 ps and then to 100 K, and relaxed it. r²SCAN at 500 eV (PAW, Γ point, dipole correction) then relaxed it for up to 12 steps, towards 0.12 eV/Å. Atoms tagged 0 stayed where the potentials put them, and those tagged 2 moved as one body. The undoped stacks' and crystalline oxides' values were calculated beforehand in the DFT code, with the same PAW files. A threshold shift is the vacuum step of a blank, which is the same stack with a layer of HfO₂, less this stack's.", "check_against_measurements": "This method missed its check: for six elements, differences between mean shifts were 0.32 V off, where 0.25 was allowed and predicting no change gives 0.44. That supports a large change's direction, and not its size. The other quantities are unchecked. No measured shift was compared for Ga. Measured with Y alone, in other stacks: −0.14 V for 0.1 nm of its oxide, and −0.22 V for 0.7 nm (Zheng et al., IEEE Transactions on Electron Devices, 2022).", "limits": "There is no silicon channel, gate metal or fixed charge, and the layer was put at the interface by hand. The potentials have no explicit long-range electrostatics. PET-MAD's energies favour large dipoles more than r²SCAN's do, so it probably exaggerates differences between layers. The slab's free faces can set its gap. The melt's height is fixed by an assumed volume for each oxide, which the added thickness mostly repeats.", "note": "This is one small glass. Its step scatters from glass to glass by 0.6 to 1.2 V, depending on the layer, so only the mean of many is a prediction. A state's shares are as the DFT code divides it among the atoms, and another division would give other shares.", "zero_of_the_shifts": "The blank only adds HfO₂ to HfO₂, which should shift nothing, yet its vacuum step lies 0.26 ± 0.05 V from that of the stack with no layer, for an unknown cause. So the zero of these shifts is unsure by about that much, and those from the blank were mostly more negative than the measured ones. This layer's mean shift is negative from the blank and positive from the stack with no layer, so the calculation doesn't show which way it moves a threshold.", "threshold_shift_of_all_cells_V": {"mean": -0.229, "standard_error": 0.067, "cells": 128, "mean_from_the_stack_with_no_layer": 0.036}, "r2SCAN": {"vacuum_step_hafnia_less_silica_eV": -2.479, "slab_gap_eV": 3.84, "highest_filled_state_shares": {"O": 0.95, "Si": 0.03, "Hf": 0.0, "Y": 0.02, "Ga": 0.01}, "lowest_empty_state_shares": {"O": 0.44, "Si": 0.0, "Hf": 0.56, "Y": 0.0, "Ga": 0.0}, "threshold_shift_V": 0.702, "largest_force_left_eV_per_angstrom": 0.054, "dopants": {"Ga": {"effective_coordination_number": 3.87, "oxygen_bond_angstrom": 1.824, "share_of_its_oxygens_on_Si": 0.71, "share_of_its_oxygens_on_Hf": 0.29}, "Y": {"effective_coordination_number": 5.19, "oxygen_bond_angstrom": 2.273, "share_of_its_oxygens_on_Si": 0.67, "share_of_its_oxygens_on_Hf": 0.46}}, "Si_O_Si_bridges": 37, "oxygens_on_one_Si": 22, "O_O_bonds": 0}, "structure_from_the_learned_potentials": {"cell_angstrom": [10.5, 10.5, 30.0], "elements": "O O Si O Si Si Si O O O O Si O O O O O O O Si O Si O Si O Si Si O O Si O Si O O O O O Si O O Si O Si Si O O Si O O O O Si Si O O O Si O Si O O O O O O O O Si O Si Si O O O O O Hf O O Hf Hf Hf O O Hf O O O O O Hf O O Hf Hf Hf Hf O O O O O Hf O Hf O O O Hf O O O O O O O Hf Hf Hf Hf Hf O Hf Hf O O O O O O Hf O O Hf O O O Hf O O Hf O O O O Y O O Ga Y O O Y O O O Y Y Y O Ga O O O", "tags": "10101110010010010110101010010010010000111011101000000100111001110110001011212111111121122221121212111121122121122222111111212111111121111221111111111111111111111111", "positions_angstrom": [[3.671, 1.533, 10.374], [4.858, 1.587, 7.912], [4.934, 6.767, 9.803], [4.294, 5.002, 6.99], [2.586, 1.992, 11.57], [3.793, 4.78, 12.088], [3.097, 2.406, 17.29], [9.667, 4.363, 6.395], [8.791, 8.791, 8.538], [7.695, 4.301, 15.842], [9.619, 6.216, 8.058], [8.195, 3.984, 7.015], [2.66, 8.75, 14.572], [8.882, 0.385, 5.443], [7.023, 5.058, 6.659], [9.539, 7.159, 12.875], [2.601, 3.229, 6.179], [4.255, 5.696, 10.814], [4.968, 4.046, 12.977], [2.325, 1.642, 6.28], [4.334, 3.391, 17.598], [7.65, 1.052, 6.289], [2.569, 6.028, 15.714], [9.894, 7.629, 8.794], [3.196, 5.779, 13.226], [5.708, 5.776, 7.247], [1.197, 8.036, 6.519], [0.696, 5.597, 11.953], [0.794, 8.129, 8.116], [0.125, 5.529, 6.964], [5.765, 7.919, 10.546], [8.999, 10.402, 8.544], [2.305, 1.253, 7.883], [5.041, 7.533, 14.758], [0.942, 1.291, 5.537], [7.701, 0.554, 7.841], [5.988, 5.991, 8.835], [3.509, 1.893, 8.789], [6.877, 8.765, 12.781], [5.892, 0.067, 11.185], [4.21, 8.757, 14.069], [0.524, 9.231, 5.666], [5.756, 9.072, 11.677], [6.146, 0.506, 15.28], [9.563, 4.236, 17.39], [8.339, 3.732, 8.612], [8.649, 3.126, 16.463], [3.242, 3.494, 8.799], [4.696, 9.592, 7.355], [5.389, 7.23, 6.585], [7.774, 2.646, 6.236], [4.857, 0.524, 6.654], [4.173, 8.086, 7.263], [4.315, 8.819, 12.481], [3.883, 7.493, 8.757], [3.593, 0.827, 5.67], [8.4, 3.827, 10.243], [4.522, 8.874, 17.163], [9.838, 6.279, 11.479], [1.544, 5.079, 7.624], [6.196, 0.616, 5.756], [7.136, 3.111, 10.913], [9.58, 1.295, 12.512], [10.064, 7.444, 10.369], [0.556, 6.672, 5.898], [9.35, 0.442, 10.031], [2.756, 3.61, 11.618], [10.387, 0.167, 6.023], [2.803, 8.039, 6.402], [2.924, 4.26, 7.394], [10.071, 1.525, 11.016], [10.269, 0.291, 7.634], [5.017, 2.718, 21.307], [8.485, 0.983, 21.756], [6.086, 4.478, 22.733], [7.708, 7.187, 15.071], [1.811, 6.225, 23.71], [7.059, 6.611, 20.077], [10.418, 5.356, 15.162], [9.678, 9.489, 16.438], [8.88, 6.027, 16.189], [4.17, 9.918, 18.834], [5.816, 1.76, 16.196], [8.475, 7.898, 21.755], [9.496, 0.976, 23.488], [7.318, 2.474, 20.1], [2.91, 0.819, 20.073], [6.085, 0.978, 22.74], [8.282, 2.726, 23.834], [3.141, 7.976, 23.671], [6.974, 6.231, 22.115], [6.897, 1.113, 13.931], [6.673, 4.458, 18.727], [1.812, 9.722, 23.713], [4.148, 7.972, 21.842], [6.975, 2.727, 22.115], [8.543, 4.331, 19.528], [8.28, 6.22, 23.83], [4.34, 7.883, 19.662], [9.584, 6.052, 19.428], [7.026, 9.857, 16.041], [2.187, 9.197, 18.642], [9.498, 4.477, 23.475], [5.295, 6.257, 17.121], [6.067, 2.489, 18.12], [3.137, 0.974, 23.661], [0.06, 2.718, 22.771], [5.023, 6.194, 21.463], [6.975, 9.728, 22.118], [8.423, 4.496, 21.627], [2.476, 6.479, 21.741], [8.28, 9.722, 23.841], [0.059, 6.224, 22.774], [0.059, 9.722, 22.783], [6.084, 7.978, 22.742], [0.772, 4.471, 24.547], [4.084, 4.428, 21.805], [4.08, 1.031, 21.834], [6.205, 7.966, 16.462], [5.207, 6.008, 19.148], [1.268, 2.561, 20.151], [9.368, 9.863, 18.416], [9.497, 7.976, 23.483], [8.625, 7.97, 19.581], [3.139, 4.478, 23.659], [3.808, 4.804, 19.843], [5.588, 0.787, 18.92], [2.532, 9.51, 21.841], [1.71, 6.247, 18.254], [0.189, 0.788, 20.368], [1.1, 6.237, 20.104], [4.979, 9.793, 21.222], [0.771, 0.976, 24.557], [8.719, 0.972, 19.654], [0.157, 8.11, 20.271], [3.079, 1.364, 12.964], [1.86, 2.879, 18.274], [1.81, 2.723, 23.708], [0.77, 7.971, 24.555], [7.594, 9.696, 20.18], [1.302, 9.72, 20.278], [9.162, 9.725, 14.445], [2.499, 2.845, 15.815], [2.563, 2.697, 21.833], [10.38, 7.657, 16.392], [4.483, 5.312, 15.006], [0.935, 4.411, 20.665], [9.778, 3.025, 10.547], [8.308, 8.246, 13.625], [5.782, 1.996, 12.016], [8.068, 2.143, 17.662], [7.897, 7.528, 17.633], [2.225, 8.001, 16.812], [0.944, 10.159, 16.159], [3.346, 0.821, 17.23], [4.754, 10.246, 14.703], [1.287, 4.615, 16.78], [2.553, 0.662, 15.007], [1.208, 6.526, 13.778], [1.192, 1.404, 11.027], [8.759, 1.021, 14.027], [9.79, 2.778, 19.573], [8.652, 5.317, 10.908], [9.353, 2.111, 15.416]]}, "structure_after_r2SCAN": {"cell_angstrom": [10.5, 10.5, 30.0], "elements": "O O Si O Si Si Si O O O O Si O O O O O O O Si O Si O Si O Si Si O O Si O Si O O O O O Si O O Si O Si Si O O Si O O O O Si Si O O O Si O Si O O O O O O O O Si O Si Si O O O O O Hf O O Hf Hf Hf O O Hf O O O O O Hf O O Hf Hf Hf Hf O O O O O Hf O Hf O O O Hf O O O O O O O Hf Hf Hf Hf Hf O Hf Hf O O O O O O Hf O O Hf O O O Hf O O Hf O O O O Y O O Ga Y O O Y O O O Y Y Y O Ga O O O", "tags": "10101110010010010110101010010010010000111011101000000100111001110110001011212111111121122221121212111121122121122222111111212111111121111221111111111111111111111111", "positions_angstrom": [[3.627, 1.519, 10.373], [4.858, 1.587, 7.912], [4.913, 6.737, 9.788], [4.294, 5.002, 6.99], [2.491, 1.963, 11.527], [3.678, 4.75, 12.007], [2.796, 2.154, 17.196], [9.667, 4.363, 6.395], [8.791, 8.791, 8.538], [7.449, 4.098, 15.726], [9.619, 6.216, 8.058], [8.195, 3.984, 7.015], [2.466, 8.541, 14.458], [8.882, 0.385, 5.443], [7.023, 5.058, 6.659], [9.384, 7.061, 12.824], [2.601, 3.229, 6.179], [4.19, 5.656, 10.757], [4.827, 3.998, 12.923], [2.325, 1.642, 6.28], [4.024, 3.147, 17.511], [7.65, 1.052, 6.289], [2.344, 5.792, 15.614], [9.894, 7.629, 8.794], [3.052, 5.742, 13.13], [5.708, 5.776, 7.247], [1.197, 8.036, 6.519], [0.531, 5.469, 11.899], [0.794, 8.129, 8.116], [0.125, 5.529, 6.964], [5.765, 7.844, 10.573], [8.999, 10.402, 8.544], [2.305, 1.253, 7.883], [4.854, 7.373, 14.651], [0.942, 1.291, 5.537], [7.701, 0.554, 7.841], [5.988, 5.991, 8.835], [3.509, 1.893, 8.789], [6.661, 8.765, 12.856], [5.771, 0.008, 11.146], [4.018, 8.59, 13.959], [0.524, 9.231, 5.666], [5.621, 9.024, 11.657], [5.937, 0.322, 15.175], [9.301, 4.044, 17.307], [8.339, 3.732, 8.612], [8.385, 2.934, 16.382], [3.242, 3.494, 8.799], [4.696, 9.592, 7.355], [5.389, 7.23, 6.585], [7.774, 2.646, 6.236], [4.857, 0.524, 6.654], [4.173, 8.086, 7.263], [4.144, 8.724, 12.374], [3.883, 7.493, 8.757], [3.593, 0.827, 5.67], [8.277, 3.792, 10.235], [4.311, 8.664, 17.073], [9.71, 6.213, 11.419], [1.544, 5.079, 7.624], [6.196, 0.616, 5.756], [6.978, 3.087, 10.852], [9.62, 1.138, 12.57], [10.031, 7.407, 10.368], [0.556, 6.672, 5.898], [9.282, 0.424, 10.045], [2.638, 3.581, 11.559], [10.387, 0.167, 6.023], [2.803, 8.039, 6.402], [2.924, 4.26, 7.394], [9.994, 1.481, 11.051], [10.269, 0.291, 7.634], [4.702, 2.459, 21.186], [8.161, 0.729, 21.645], [5.77, 4.22, 22.613], [7.485, 6.983, 14.956], [1.495, 5.967, 23.59], [6.743, 6.388, 19.961], [10.189, 5.148, 15.049], [9.485, 9.279, 16.343], [8.654, 5.818, 16.06], [3.892, 9.681, 18.724], [5.571, 1.56, 16.105], [8.167, 7.638, 21.64], [9.18, 0.718, 23.368], [7.014, 2.234, 19.993], [2.6, 0.572, 19.964], [5.768, 0.72, 22.62], [7.966, 2.468, 23.714], [2.824, 7.718, 23.551], [6.658, 5.973, 21.995], [6.726, 0.978, 13.869], [6.351, 4.221, 18.634], [1.495, 9.464, 23.593], [3.835, 7.711, 21.723], [6.658, 2.469, 21.995], [8.24, 4.068, 19.397], [7.964, 5.962, 23.71], [4.017, 7.625, 19.554], [9.282, 5.797, 19.38], [6.798, 9.666, 15.951], [1.915, 8.956, 18.522], [9.182, 4.218, 23.355], [5.044, 6.064, 17.011], [5.757, 2.254, 18.028], [2.82, 0.716, 23.541], [-0.257, 2.46, 22.651], [4.712, 5.935, 21.352], [6.658, 9.47, 21.998], [8.109, 4.239, 21.51], [2.165, 6.216, 21.628], [7.963, 9.464, 23.721], [-0.258, 5.966, 22.654], [-0.258, 9.464, 22.663], [5.767, 7.72, 22.622], [0.455, 4.213, 24.428], [3.764, 4.172, 21.681], [3.768, 0.776, 21.722], [5.99, 7.78, 16.362], [4.907, 5.764, 19.028], [0.964, 2.309, 20.04], [9.115, 9.65, 18.318], [9.18, 7.718, 23.363], [8.352, 7.719, 19.48], [2.822, 4.22, 23.54], [3.499, 4.557, 19.728], [5.303, 0.552, 18.837], [2.217, 9.255, 21.721], [1.408, 6.0, 18.138], [-0.118, 0.538, 20.303], [0.798, 5.978, 19.982], [4.673, 9.533, 21.112], [0.455, 0.718, 24.437], [8.433, 0.728, 19.552], [-0.125, 7.868, 20.163], [2.954, 1.319, 12.922], [1.55, 2.618, 18.169], [1.494, 2.465, 23.588], [0.454, 7.713, 24.435], [7.301, 9.435, 20.068], [1.009, 9.484, 20.144], [8.963, 9.551, 14.382], [2.201, 2.585, 15.723], [2.252, 2.434, 21.725], [10.163, 7.444, 16.28], [4.303, 5.164, 14.899], [0.652, 4.156, 20.56], [9.612, 2.987, 10.682], [8.102, 8.084, 13.556], [5.642, 1.944, 11.949], [7.781, 1.992, 17.596], [7.669, 7.288, 17.526], [1.996, 7.76, 16.708], [0.747, 9.921, 16.064], [3.08, 0.578, 17.128], [4.541, 10.073, 14.612], [1.042, 4.373, 16.638], [2.318, 0.464, 14.876], [1.028, 6.376, 13.718], [1.111, 1.397, 10.948], [8.584, 0.845, 13.956], [9.496, 2.528, 19.48], [8.495, 5.303, 10.852], [9.131, 1.899, 15.392]]}, "run_times": ["melt and quench of 2 cells with the learned potential PET-MAD, 64 runs (164 atoms): 2,831 to 5,038 s each on 4 vCPUs (AMD EPYC, Intel Xeon).", "r²SCAN relaxation, 128 runs (164 atoms): 103 to 878 s each on 16 vCPUs (AMD EPYC, Intel Xeon).", "HSE06 single point, 4 runs (164 atoms): 434 to 702 s each on 16 vCPUs (AMD EPYC, Intel Xeon)."]}